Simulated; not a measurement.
{"formula": "TlAg2TeBr8", "space_group": "P2/m", "property": "electric field gradients and quadrupole couplings", "method": {"name": "r²SCAN+rVV10", "program": "dft", "known_error": "In our tests on 74 crystals, 83 quadrupole couplings of various elements lay typically 10% from the measured ones, and within 25% four times in five, though small ones can be far off."}, "notes": ["The gradients are for atoms at rest. Vzz is the tensor's principal value of largest size. A coupling is the size of eQVzz/h, for the isotope's tabulated quadrupole moment Q (Stone, IAEA, INDC(NDS)-0833, 2021). A site's number counts its element's sites in the structure's order.", "Spin–orbit coupling is left out, which can move the gradients at and beside Tl and Te. In our tests it moved some heavy elements' by next to nothing, and Bi's in Bi₂Se₃ by over half.", "We haven't compared a gradient at Tl with measurement, so the known error doesn't cover it."], "caution": "Some of these results are doubtful; see the notes after them.", "structure": {"cell": {"a": 6.417, "b": 8.546, "c": 6.752, "beta": 92.93}, "sites": [["Tl", "1a", 0, 0, 0], ["Ag", "2l", 0.5, 0.2482, 0.5], ["Te", "1b", 0, 0.5, 0], ["Br", "2m", 0.2899, 0, 0.3316], ["Br", "2n", 0.2579, 0.5, 0.3371], ["Br", "4o", 0.2442, 0.2787, 0.8329]], "relaxed_in": "r²SCAN+rVV10", "starting_structure": "a calculated one from the Alexandria database"}, "values": {"sites": {"Tl": {"Vzz_1e21_V_per_m2": -18.7, "asymmetry": 0.49}, "Ag": {"Vzz_1e21_V_per_m2": 2.76, "asymmetry": 0.27}, "Te": {"Vzz_1e21_V_per_m2": 4.46, "asymmetry": 0.7}, "Br1": {"Vzz_1e21_V_per_m2": 34.5, "asymmetry": 0.71, "Vzz_axis": "towards a neighbouring Tl", "isotope": "79Br", "quadrupole_coupling_size_MHz": 257, "highest_NQR_line_MHz": 139}, "Br2": {"Vzz_1e21_V_per_m2": 40.4, "asymmetry": 0.51, "Vzz_axis": "towards a neighbouring Te", "isotope": "79Br", "quadrupole_coupling_size_MHz": 302, "highest_NQR_line_MHz": 157}, "Br3": {"Vzz_1e21_V_per_m2": 38.5, "asymmetry": 0.53, "Vzz_axis": "towards a neighbouring Te", "isotope": "79Br", "quadrupole_coupling_size_MHz": 287, "highest_NQR_line_MHz": 150}}}, "ground_state": {"method": "r²SCAN+rVV10", "program": "dft", "energy_above_hull_meV_per_atom": 63, "magnetic_order": "none"}, "notes_on_the_results": {"notes": ["By Löwdin's projections, Br1's p orbital along the axis of Vzz holds 1.58 electrons, and the two across it 1.90 each on average; Br2's p orbital along the axis of Vzz holds 1.55 electrons, and the two across it 1.91 each on average; Br3's p orbital along the axis of Vzz holds 1.56 electrons, and the two across it 1.88 each on average. These counts move charge from anions to cations, so they compare only between sites with like neighbours, and to about 0.03 electron. In our tests such counts followed large changes of a gradient, but not always those of about 10%.", "At Tl, Ag and Te, a coarser mesh of k-points may change the gradient by up to a quarter, or by 0.04 × 10²¹ V/m² where it is small.", "The remaining notes are on the crystal's structure and ground state.", "The crystal's relaxation moved far from the starting structure.", "The crystal's relaxation began in space group P-1 with 12 atoms in the primitive cell, and ended within 0.03 Å of the higher symmetry of space group P2/m.", "The ground state's Fermi level lies about 0.5 eV below a gap of about 0.5 eV, with 1 hole between them for every 12 atoms.", "In our runs, under 1% of the halogen-rich crystals that began from a measured structure were metals without moments. So the real crystal may distort, split its valences or take moments, and have a gap, though HSE06 seldom opened one in such a metal's own structure."]}, "run_times": {"this_property": ["r²SCAN+rVV10 single point with electric field gradients, 2 runs (12 atoms): 29 s (240 k-points) and 68 s (500 k-points) on 16 vCPUs (Intel Xeon).", "r²SCAN+rVV10 single point (12 atoms, 240 k-points): 44 s on 16 vCPUs (Intel Xeon).", "Together these used 38 vCPU-minutes."]}}